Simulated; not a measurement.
{"title": "Dissociative adsorption, on bare cubic TaN(100), distorted: Hf(NMe₂)₄ dissociates at its bond to NMe₂", "sort": "dissociative adsorption", "process": "Steps of this sort occur in chemical vapour and atomic layer deposition. These molecules and this surface are one of many combinations that were calculated for comparison, and need not be a working process.", "equation": "Hf(NMe₂)₄ → Hf(NMe₂)₃* + NMe₂*", "notation": "A star marks what is bound to the surface. NMe₂ is dimethylamido.", "surface": "bare cubic TaN(100), distorted", "molecules": ["Hf(NMe₂)₄, tetrakis(dimethylamido)hafnium (TDMAH)"], "series": [{"series": "on several surfaces: Hf(NMe₂)₄ dissociates at its bond to NMe₂", "what_changes": "the surface", "here": "bare cubic TaN(100), distorted"}, {"series": "on bare cubic TaN(100), distorted: M(NMe₂)₄ dissociates at its bond to NMe₂", "what_changes": "the central atom M", "here": "Hf"}, {"series": "on bare cubic TaN(100), distorted: HfL₄ dissociates at its bond to L", "what_changes": "the ligand L", "here": "NMe₂"}, {"series": "on bare cubic TaN(100), distorted: Hf(NMe₂)₄ loses one NMe₂ after another, the first as it arrives from the gas", "what_changes": "the number of ligands already lost", "here": 0}], "method": {"slab": "The slab was cut from the bulk crystal, with 3 atomic layers. The lowest is held at the bulk's places. The best arrangements from annealing with the learned potential PET-MAD-S were at most 0.01 eV lower in DFT. The cell has r²SCAN+rVV10's own lattice constants. Real cubic TaN has vacancies. This perfect, thin slab distorts, which lifts one top N in four and lowers the energy by about 0.17 eV for each top Ta. That pattern is this cell's, not a measured one, and an adsorbate can change it. For this record DFT relaxed all but the 32 held atoms of the slab's 96 (Ta₄₈N₄₈), in a periodic cell of 12.41 by 12.41 Å at 90° (1.54 nm²) that is 22.5 Å high.", "dft": "Plane-wave PAW DFT in our DFT code, with a cutoff of 510 eV (around which the plane waves fade out), a 3×3 mesh of k-points centred on Γ, Gaussian smearing of 0.2 eV and a dipole correction. Each gas is one molecule in a box, at the same cutoff. Structures were converged on r²SCAN+rVV10's own forces, to 0.03 eV/Å unless a doubt says otherwise, by our optimiser, in which a learned potential only chooses the next point. Each energy is then a single point with a search for lower electronic states, magnetic ones included. The values in rev-vdW-DF2 and RPBE are such single points on r²SCAN+rVV10's structures, and not those methods' own minima or saddles. RPBE has no dispersion term, so can put a state that dispersion binds, as it does a large adsorbed molecule, far too high.", "search": "Paths were searched with the potential PET-MAD (PET-MAD-S 1.6, learned from r²SCAN without spin), with D3(BJ) added. From 18 choices of reacting atoms it relaxed 336 poses with the bonds half made, tried to climb from 56 of them to saddles, and drove the bonds from 30 other starts, and found 13 paths, repeats included. The choices were of these sorts: with the molecule's Hf brought to an N atom bonded to five Ta, and its N to a Ta atom bonded to five N; over one Ta atom; with the molecule's Hf brought to a Ta atom bonded to five N, and its N to a Ta atom bonded to five N; with only the ligand brought to a Ta atom bonded to five N. A second learned potential made 191 further searches for saddles and relaxed 200 poses of the adsorbed gas. 6 of the lowest paths were then tried in DFT. A path, or another reaction altogether, may exist.", "warnings": "The optimiser's points go through the program's interface for dynamics, which can warn of a trajectory's energy whenever the search jumps to an unrelated structure. A real change of electronic state at a given structure shows against its single point, and is then listed as a doubt."}, "known_errors": ["This sort of step missed our check against measurements. Against 10 barriers from the gas to the dissociation of H₂, CH₄ and NH₃ on elemental metals, derived from experiments, r²SCAN+rVV10 was off by 0.34 eV on average (55% of their mean size), and too low in 9. Of 24 differences over 0.3 eV between those cases, r²SCAN+rVV10 had the right sign in 24, and was off by 0.26 eV (35%) on average. Most of the references are for a rigid face, where ours relaxes. That of H₂ on Ru is on the way in from the gas, where ours is a later saddle. No precursor was checked.", "In 97 random steps of this kind, searched with one potential, a second search with twice the tries found a path more than 0.1 eV lower, or one with no barrier, in 16, where barriers averaged 0.9 eV. Three slower ones hadn't ended, and neither search can find a mechanism that wasn't among its routes.", "On our structures, mostly of non-metals, VASP's single points repeated 133 of r²SCAN+rVV10's barriers to 0.008 eV on average (1% of their mean size), and 159 reaction energies to 0.012 eV (1%). A finer k-mesh moved such values by under 0.01 eV on average (under 1%), and by 0.17 eV at most.", "This face's energies depend on the slab's thickness. Molecules and reactions weren't tested so. ", "Energies are electronic ones, extrapolated to no smearing, with no zero-point, thermal or entropy terms and no spin–orbit coupling. They hold for this slab and coverage, and the slab's size wasn't varied for this case."], "doubts": ["Some of these results are doubtful; see the notes after them."], "reacting_bonds": {"where_the_product's_search_began": "with the molecule's Hf brought to a Ta atom bonded to five N, and its N to a Ta atom bonded to five N", "bonds_to_break": ["Hf97–N99"], "pairs_that_the_search_drew_together": ["Hf97–Ta74", "N99–Ta79"]}, "outcome": "No path for this step was found, so the barrier is unknown. One search ended thus: “The search hadn't ended after 83 DFT calculations.” The surface after the step is the product that the potential put first, relaxed by DFT. The lowest product found is another.", "values": [{"quantity": "barrier", "definition": "No path was found.", "eV": null}, {"quantity": "adsorption energy", "definition": "The energy of the adsorbed complex less that of the reactants apart. It's negative where the gas binds, before it reacts. Only places near the reacting sites were searched.", "eV": {"r²SCAN+rVV10": -4.19, "rev-vdW-DF2": -3.32, "RPBE": -0.06}, "agreement": "The slab's 2 methods with dispersion agree on the sign, and span 0.87 eV, or 21% of r²SCAN+rVV10's value. RPBE, without dispersion, has the same sign as r²SCAN+rVV10."}, {"quantity": "reaction energy", "definition": "The energy of the surface after the step less that of the reactants apart. It's negative where the step releases energy.", "eV": {"r²SCAN+rVV10": -4.04, "rev-vdW-DF2": -3.38, "RPBE": -0.06}, "agreement": "The slab's 2 methods with dispersion agree on the sign, and span 0.66 eV, or 16% of r²SCAN+rVV10's value. RPBE, without dispersion, has the same sign as r²SCAN+rVV10."}, {"quantity": "reaction energy to the lowest product found", "definition": "The same equation's energy, to the lowest product of a separate search over sites and conformers, which a learned potential proposed and DFT relaxed. No path to that product was calculated. This case's series take this value. Its route or site, before it relaxed: with only the ligand brought to a Ta atom bonded to five N. In it Ta75 is bonded to N99, N87, N86, N91, N90 and N59; Hf97 is bonded to N117, N83, N126, N108 and C116; N99 is bonded to C98, C100 and Ta75.", "eV": {"r²SCAN+rVV10": -4.31, "rev-vdW-DF2": -3.66, "RPBE": -0.24}, "agreement": "The slab's 2 methods with dispersion agree on the sign, and span 0.65 eV, or 15% of r²SCAN+rVV10's value. RPBE, without dispersion, has the same sign as r²SCAN+rVV10."}], "notes": ["rev-vdW-DF2's values are less sure, since the program warned of the adsorbed complex and the surface after the step (density in vacuum).", "In rev-vdW-DF2 the atoms' moments differ much from r²SCAN+rVV10's in the surface before the step, the adsorbed complex and the surface after the step.", "RPBE's values are less sure, since the program warned of the adsorbed complex and the surface after the step (density in vacuum).", "In RPBE the atoms' moments differ much from r²SCAN+rVV10's in the surface before the step, the adsorbed complex and the surface after the step."], "states": {"about": "All of these are r²SCAN+rVV10's, unless a key names another method. An atom's number is its place in the cell, and a bonded neighbour is any atom within about 1.3 times the sum of the covalent radii, which at a saddle can be a mere contact. Energies count from the surface before the step, with any arriving gas far away. Atoms' moments are Hirshfeld's. Where a molecule has no bound empty level, its LUMO is a state of its box. A d band's centre is taken from 10 eV below the Fermi level to 5 eV above. The dipole is the whole cell's, and is positive where its positive end is on top.", "in_order": [{"state": "the surface before the step", "is": "a minimum", "bonded_neighbours_Å": {"Ta74": "N58 2.12, N90 2.15, N89 2.19, N86 2.20, N85 2.38", "Ta79": "N63 2.13, N90 2.15, N91 2.21, N94 2.26, N95 2.31"}, "bader_charges_e": {"Ta74": 1.82, "Ta79": 1.81}, "moments_muB": {"cell": 0.12, "Ta74": -0.01, "Ta79": 0.01}, "work_function_eV": 3.34, "d_band_centres_from_the_fermi_level_eV": {"Ta74": -0.02, "Ta79": -0.02}, "dipole_e_Å": 0.33}, {"state": "the arriving gas", "is": "a molecule of HfC₈H₂₄N₄", "lengths_Å": {"Hf97–N99": 2.03}, "bonded_neighbours_Å": {"Hf97": "N126 2.03, N99 2.03, N108 2.03, N117 2.04", "N99": "C100 1.44, C98 1.45, Hf97 2.03"}, "bader_charges_e": {"Hf97": 2.4, "N99": -1.27}, "homo_lumo_gap_eV": {"r²SCAN+rVV10": 4.44}}, {"state": "the adsorbed complex", "is": "a minimum off the path, the lowest that was found with the gas whole, which may lie at another site", "energy_eV": -4.19, "lengths_Å": {"Hf97–N99": 2.12, "Hf97–N95": 2.07, "N117–Ta80": 2.3}, "bonded_neighbours_Å": {"Ta80": "N95 2.21, N91 2.22, N96 2.25, N64 2.26, N92 2.29, N117 2.30", "N95": "Hf97 2.07, Ta79 2.11, Ta67 2.20, Ta80 2.21, Ta68 2.42", "Hf97": "N108 2.07, N95 2.07, N99 2.12, N117 2.27, N126 2.29", "N99": "C98 1.47, C100 1.47, Hf97 2.12, Ta68 2.35", "N117": "C118 1.47, C116 1.47, Hf97 2.27, Ta80 2.30"}, "bader_charges_e": {"Ta80": 1.95, "N95": -1.73, "Hf97": 2.37, "N99": -1.28, "N117": -1.25, "sum over the atoms from the gas": -0.19}, "moments_muB": {"cell": 0.16, "Ta80": 0.0, "N95": 0.0, "Hf97": 0.0, "N99": 0.0, "N117": 0.0}, "work_function_eV": 2.44, "dipole_e_Å": 1.01, "other_bonds_since_the_reactants": "Ta67–N126, Ta68–N99, Ta80–N117 and N95–Hf97 formed, and Ta36–N95 and Ta44–N87 parted"}, {"state": "the surface after the step", "is": "a minimum", "energy_eV": -4.04, "lengths_Å": {"Hf97–N99": 4.8, "Hf97–Ta74": 3.24, "N99–Ta79": 2.03}, "bonded_neighbours_Å": {"Ta74": "N86 2.18, N90 2.19, N89 2.23, N85 2.24, N126 2.26, N58 2.27", "Ta79": "N99 2.03, N90 2.14, N95 2.25, N91 2.26, N94 2.31, N63 2.34", "Hf97": "N117 2.07, N89 2.22, N108 2.23, N126 2.26", "N99": "C98 1.44, C100 1.45, Ta79 2.03"}, "bader_charges_e": {"Ta74": 2.04, "Ta79": 2.12, "Hf97": 1.83, "N99": -1.21, "sum over the atoms from the gas": -0.67}, "moments_muB": {"cell": -1.59, "Ta74": -0.01, "Ta79": 0.0, "Hf97": -0.04, "N99": 0.0}, "work_function_eV": 2.93, "cell's_moment_by_method_muB": {"r²SCAN+rVV10": 1.6, "rev-vdW-DF2": 0.0, "RPBE": 0.7}, "dipole_e_Å": 0.68, "other_bonds_since_the_reactants": "Ta74–N126, Ta77–N108 and N89–Hf97 formed, and Ta41–N88 parted"}]}, "structures": {"about": "Positions in Å of the reacting groups and the atoms that hold them, with the vacuum along +z. The slab is periodic in its plane, so two bonded atoms may be printed a cell apart. The minima and saddles are r²SCAN+rVV10's.", "the surface before the step": "N58 10.85 7.58 8.15; N63 14.01 10.67 8.10; Ta74 10.99 7.87 10.24; Ta77 13.84 4.57 10.22; Ta79 13.84 10.78 10.22; N85 9.30 6.20 10.35; N86 9.32 9.31 10.35; N89 12.38 6.20 10.54; N90 12.44 9.31 10.92; N91 12.38 12.41 10.54; N94 15.55 9.31 10.36; N95 15.48 12.41 10.36", "the surface after the step": "N58 10.87 7.54 8.06; N63 13.98 10.67 8.12; Ta74 10.88 7.83 10.32; Ta77 14.03 4.66 10.35; Ta79 13.90 10.93 10.45; N85 9.30 6.25 10.38; N86 9.32 9.36 10.42; N89 12.31 6.13 10.50; N90 12.49 9.31 10.47; N91 12.27 12.50 10.51; N94 15.57 9.33 10.38; N95 15.58 12.42 10.30; Hf97 12.75 6.55 12.63; C98 14.05 12.48 13.06; N99 14.05 11.17 12.46; C100 14.71 10.23 13.33; H101 13.74 12.45 14.11; H102 15.06 12.95 13.03; H103 13.34 13.14 12.55; H104 15.78 10.47 13.47; H105 14.64 9.21 12.93; H106 14.24 10.22 14.33; C107 15.27 4.95 13.20; N108 13.96 4.69 12.57; C109 13.38 3.54 13.28; H110 15.99 4.15 12.92; H111 15.67 5.91 12.88; H112 15.19 4.95 14.29; H113 12.41 3.28 12.87; H114 13.26 3.78 14.35; H115 14.05 2.67 13.22; C116 14.57 7.50 15.21; N117 13.39 7.04 14.54; C118 12.36 6.68 15.50; H119 15.36 7.74 14.49; H120 14.97 6.74 15.91; H121 14.38 8.40 15.81; H122 11.48 6.26 15.01; H123 12.72 5.92 16.22; H124 12.02 7.55 16.09; C125 11.17 9.10 13.19; N126 10.86 7.79 12.57; C127 9.61 7.32 13.16; H128 12.15 9.46 12.89; H129 10.42 9.85 12.89; H130 11.14 9.03 14.28; H131 8.75 7.94 12.86; H132 9.40 6.29 12.87; H133 9.66 7.37 14.26"}, "notes_on_the_results": {"doubts": ["The program warned of the electronic state or energy of the lowest product (changed order, density in vacuum, unconfirmed state).", "The program warned of the lowest product in rev-vdW-DF2 (density in vacuum).", "The program warned of the lowest product in RPBE (density in vacuum).", "The program warned of the electronic state or energy of the adsorbed complex (changed order, density in vacuum).", "The program warned of the electronic state or energy of the surface after the step (changed order, density in vacuum, unconfirmed state)."]}, "run_times": ["search for the step's paths with the learned potential PET-MAD and D3(BJ), 2 runs (133 atoms): 6,935 to 11,566 s each on 16 vCPUs (AMD EPYC, Intel Xeon).", "first guesses at the step's saddles with the learned potential PET-MAD and D3(BJ), 2 runs (133 atoms): 469 to 855 s each on 16 vCPUs (AMD EPYC, Intel Xeon).", "searches for saddles and their ends with a learned potential, and not DFT, 6 runs (133 atoms): 9 to 774 s each on one shared H100.", "turning groups about their bonds, with no energies, 2 runs: 3 to 4 s each on 4 vCPUs (AMD EPYC).", "relaxations with a learned potential, and not DFT, 3 runs (133 atoms): 82 to 117 s each on one shared H100.", "checks of the proposed structures with the learned potential PET-MAD and D3(BJ), 3 runs (133 atoms): 34 to 818 s each on 8 vCPUs (AMD EPYC).", "r²SCAN+rVV10 relaxation in our DFT code, with the learned potential PET-MAD choosing the steps (96 atoms): 618 s on 16 vCPUs (AMD EPYC).", "a run of our DFT code that needed more memory (96 atoms): 10,564 s on 16 vCPUs (AMD EPYC).", "r²SCAN+rVV10 single point in our DFT code, with a search for lower electronic states, 13 runs (96 to 133 atoms): 2,730 to 12,371 s each on 32 vCPUs (AMD EPYC, Intel Xeon).", "r²SCAN+rVV10 relaxation of a molecule in our DFT code, with the learned potential PET-MAD choosing the steps (37 atoms): 147 s on 16 vCPUs (AMD EPYC).", "r²SCAN+rVV10 single point of a molecule in our DFT code, with a search for lower electronic states (37 atoms): 45 s on 16 vCPUs (AMD EPYC).", "r²SCAN+rVV10 search for saddles and their ends in our DFT code, with the learned potential PET-MAD choosing the steps, 2 runs (133 atoms): 54,895 to 56,042 s each on 32 vCPUs (Intel Xeon).", "r²SCAN+rVV10 relaxation in our DFT code, with the learned potential PET-MAD choosing the steps, 12 runs (133 atoms): 3,680 to 15,425 s each on 32 vCPUs (AMD EPYC, Intel Xeon).", "search for the lowest product with the learned potential PET-MAD and D3(BJ) (133 atoms): 841 s on 16 vCPUs (AMD EPYC).", "rev-vdW-DF2 single point in our DFT code, with a search for lower electronic states, 5 runs (96 to 133 atoms): 356 to 899 s each on 32 vCPUs (AMD EPYC, Intel Xeon).", "RPBE single point in our DFT code, with a search for lower electronic states, 5 runs (96 to 133 atoms): 631 to 4,090 s each on 32 vCPUs (AMD EPYC, AMD EPYC 9755, Intel Xeon).", "rev-vdW-DF2 single point of a molecule in our DFT code, with a search for lower electronic states (37 atoms): 27 s on 16 vCPUs (AMD EPYC).", "RPBE single point of a molecule in our DFT code, with a search for lower electronic states (37 atoms): 30 s on 16 vCPUs (Intel Xeon).", "r²SCAN+rVV10 force constants by finite differences in our DFT code, 3 runs (133 atoms): 11,475 to 30,445 s each on 32 vCPUs (AMD EPYC, Intel Xeon).", "r²SCAN+rVV10 force constants by finite differences in our DFT code, 2 runs (37 to 96 atoms): 432 to 4,023 s each on 16 vCPUs (AMD EPYC)."]}